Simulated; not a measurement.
{"formula": "MoN2", "space_group": "P-6m2", "property": "surface energy and band edges", "of": {"face": "(1 0 -1 2)", "terminations": ["N, with MoN at 0.45 Å beneath it as cut", "MoN, with N at 0.45 Å beneath it as cut"]}, "method": {"name": "r²SCAN on a slab, with HSE06 for the band edges that are marked so", "program": "dft", "known_error": "In our tests on ten faces, ionisation energies were on average 0.4 eV off in HSE06 and 0.8 in r²SCAN, and up to 1.1 and 1.7 too low (MgO), and seven faces' affinities 0.3 and 0.4 eV off on average, and up to 0.9 and 1.2; the surface energy is untested."}, "notes": ["The band edges given are the crystal's own.", "Broken N–N bonds may be left dangling, and a face that rebonds can have a far lower energy and other band edges.", "The surface stress is rough: in our test on one face of a metal, it went from 0.8 to 1.9 N/m with the mesh and the thickness.", "The cut breaks 16.3 Mo–N (2.09 Å) and 5.4 N–N (1.39 Å) bonds per nm², for the two new faces together.", "The slab's two sides differ, so its energy and stress are their means, and any pair of numbers is in the order of the terminations.", "The slab is bare and stoichiometric. A learned potential (PET-OMat) chose its cut and starting positions, from which r²SCAN relaxed it, with its middle held. A reconstruction may have been missed."], "caution": "Some of these results are doubtful; see the notes after them.", "structure": {"cell": {"a": 2.906, "c": 3.876}, "sites": [["Mo", "1a", 0, 0, 0], ["N", "2h", "1/3", "2/3", 0.3205]], "relaxed_in": "r²SCAN", "starting_structure": "a calculated one from the Open Quantum Materials Database", "slab": {"atoms": 42, "thickness_A": 21.5, "surface_cell": {"a": 2.91, "b": 6.35, "gamma": 90.0}}}, "values": {"mean_surface_energy_J_per_m2": 2.48, "ionisation_energy_eV": [5.26, 4.17], "electron_affinity_eV": [4.22, 3.13], "ionisation_energy_hse06_eV": [5.58, 4.15], "electron_affinity_hse06_eV": [4.33, 2.9], "work_function_eV": [5.21, 4.12], "mean_tensile_surface_stress_averaged_over_directions_N_per_m": 0.2, "outer_atoms_move_out_from_slab_middle_A": [{"N": -0.02}, {"N": -0.04, "Mo": -0.09}]}, "ground_state": {"method": "r²SCAN", "program": "dft", "energy_above_hull_meV_per_atom": 41, "magnetic_order": "none"}, "notes_on_the_results": {"notes": ["The slab has no gap, because its faces have states of their own or charge passes between them. Moments or a larger reconstruction could open a gap and lower the energy.", "HSE06 was run on a mesh that is coarse for a slab with no gap, so its band edges are less sure.", "The remaining notes are on the crystal's structure and ground state.", "Another structure of this formula, one built by analogy in space group P6_3/mmc, lies 10 meV per atom below the crystal.", "At its size, the gap in r²SCAN is typically 20 to 40% too narrow, by our tests, and can be under half the real one."]}, "run_times": {"this_property": ["The learned potential PET-OMat, first guess at the structure, which DFT may not use (3 atoms): 7 s on 4 vCPUs (Intel Xeon).", "The learned potential PET-OMat, screening and relaxations of candidate slabs, 3 runs (at most 128 atoms): from 28 s (1 face) to 3.5 min (12 faces) on 16 vCPUs, summing to 4.9 min.", "r²SCAN relaxation in a fixed cell, 2 runs (12 atoms, cell with vacuum): 6 s (36 k-points, 5 steps) and 17 s (169 k-points, 3 steps) on 4 vCPUs (Intel Xeon).", "r²SCAN single point, 3 runs: from 5 s (3 atoms, 6,137 k-points) to 36 s (3 atoms, 7,353 k-points) on 4 vCPUs, summing to 76 s.", "r²SCAN relaxation in a fixed cell, 6 runs (cell with vacuum): from 10 s (18 atoms, 169 k-points, 2 steps) to 62 s (42 atoms, 78 k-points, 5 steps) on 16 vCPUs (AMD EPYC), summing to 2.7 min.", "r²SCAN relaxation in a fixed cell (18 atoms, 30 k-points, cell with vacuum, 5 steps): 24 s on 4 vCPUs (AMD EPYC).", "r²SCAN single point, 8 runs: from 5 s (3 atoms, 420 k-points) to 30 s (30 atoms, 28 k-points, cell with vacuum) on 4 vCPUs (AMD EPYC), summing to 2.3 min.", "r²SCAN single point, 7 runs (cell with vacuum): from 17 s (18 atoms, 266 k-points) to 75 s (42 atoms, 171 k-points) on 16 vCPUs (AMD EPYC), summing to 4.4 min.", "HSE06 single point with band energies (3 atoms, 567 k-points, bands at 3 k-points): 7 s on 16 vCPUs (Intel Xeon 6975P-C).", "r²SCAN single point with band energies, 2 runs (3 atoms, bands at 1 k-point): 4 s (567 k-points) and 4 s (294 k-points) on 4 vCPUs (AMD EPYC).", "HSE06 single point, 3 runs (cell with vacuum): from 14 s (12 atoms, 49 k-points) to 71 s (30 atoms, 28 k-points) on 16 vCPUs (AMD EPYC), summing to 1.9 min.", "Together these used 4.1 vCPU-hours.", "These runs were for 3 cuts of its faces together."]}}